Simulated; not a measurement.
{"formula": "Sr4TlSb3O", "space_group": "I4/mcm", "property": "Mössbauer parameters", "of": {"nucleus": "121Sb"}, "method": {"name": "r²SCAN+rVV10", "program": "dft", "known_error": "In our tests its isomer shifts missed 16 measured ones by 0.5 mm/s on average, and its quadrupole couplings missed 83 measured ones of various elements, three of them Sb's, by 10% in the median."}, "notes": ["The parameters are for atoms at rest. Velocities are for the γ ray of 37.13 keV. The coupling is eQVzz, for the ground level's tabulated quadrupole moment Q of −543 mb (Stone, IAEA, INDC(NDS)-0833, 2021). A site's number counts its element's sites in the structure's order.", "The isomer shift is against InSb, from the density at the nucleus by a straight line that is fitted to the measured shifts of 16 sites. In our tests that line put InSb itself at +0.47 mm/s, and not at zero. How well it ranks similar crystals hasn't been tested.", "Spin–orbit coupling is left out, which can move the gradients at and beside Tl and Sb. In our tests it moved some heavy elements' by next to nothing, and Bi's in Bi₂Se₃ by over half."], "caution": "The crystal's structure or ground state is in some doubt; see the notes after the results.", "values": {"sites": {"Sb1": {"isomer_shift_mm_per_s": 1.31, "quadrupole_coupling_mm_per_s": -4.37, "Vzz_1e21_V_per_m2": 9.96, "asymmetry": 0, "Vzz_axis": "along c (towards a neighbouring Tl)"}, "Sb2": {"isomer_shift_mm_per_s": -0.27, "quadrupole_coupling_mm_per_s": -16.88, "Vzz_1e21_V_per_m2": 38.5, "asymmetry": 0.55, "Vzz_axis": "at right angles to c (towards a neighbouring Sb)"}}, "mean_isomer_shift_mm_per_s": 0.26}, "structure": {"cell": {"a": 8.377, "c": 15.695}, "sites": [["Sr", "16l", 0.1564, 0.6564, 0.1539], ["Tl", "4c", 0, 0, 0], ["Sb", "4a", 0, 0, 0.25], ["Sb", "8h", 0.3764, 0.8764, 0], ["O", "4b", 0, 0.5, 0.25]], "relaxed_in": "r²SCAN+rVV10", "starting_structure": "a guess, made by putting other elements into another crystal's structure, and relaxing or resizing it with learned potentials"}, "ground_state": {"method": "r²SCAN+rVV10", "program": "dft", "energy_above_hull_meV_per_atom": 4, "magnetic_order": "none"}, "notes_on_the_results": {"notes": ["By Löwdin's projections, Sb1's valence shell holds 1.48 s and 3.96 p electrons, of which the p orbital along the axis of Vzz holds 1.24 electrons, and the two across it 1.36 each on average; Sb2's valence shell holds 1.53 s and 3.61 p electrons, of which the p orbital along the axis of Vzz holds 0.94 electrons, and the two across it 1.34 each on average. These counts move charge from anions to cations, so they compare only between sites with like neighbours, and to about 0.03 electron. In our tests such counts followed large changes of a gradient, but not always those of about 10%. In a few test crystals an s electron was worth about −19 mm/s of shift, and a p electron +1.", "The remaining notes are on the crystal's structure and ground state.", "The ground state's bands, in r²SCAN+rVV10, touch or overlap only slightly, and that functional can close a real gap.", "Spin–orbit coupling takes the ground state's density of states at the Fermi level from 0.16 to 0.08 per eV per atom."]}, "run_times": {"this_property": ["r²SCAN+rVV10 single point with electric field gradients, 2 runs (18 atoms): 31 s (200 k-points) and 32 s (392 k-points) on 16 vCPUs (Intel Xeon).", "r²SCAN+rVV10 single point (18 atoms, 200 k-points): 32 s on 16 vCPUs (Intel Xeon).", "Together these used 25 vCPU-minutes."]}}